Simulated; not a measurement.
{"formula": "CdFe2I6Cl2", "space_group": "P-3", "property": "effective masses", "method": {"name": "r²SCAN+U+rVV10 without spin–orbit coupling or phonons, as the bare bands' conductivity masses, averaged over each edge's carriers at 300 K", "program": "The DFT code and BoltzTraP2 26.3.1"}, "notes": ["A carrier's mass is the harmonic mean over directions.", "The distance to the next band is the least at one k-point, among the states within 0.1 eV of the edge.", "The masses are averaged over magnetic domains.", "Spin–orbit coupling on its heavy atoms can change the masses markedly.", "The moments are held in their order, which a real crystal may have lost at 300 K. Another order, even of nearly the same energy, can halve or double a heavy mass.", "These masses can depend strongly on the U, and with the same U two codes differed by a quarter in one of our tests. Real carriers in such a crystal may hop as small polarons, which are left out.", "The remaining notes are on the crystal's structure and ground state.", "In our tests on five chlorides and bromides, the gap in r²SCAN with a U was up to 1.5 eV too narrow.", "With spin–orbit coupling a gap in r²SCAN+U+rVV10 is usually too narrow, so it needn't be nearer the real one than the gap without.", "r²SCAN+U+rVV10 can choose the wrong magnetic order, or give one to a crystal that really has none."], "caution": "Some of these results are doubtful; see the notes after them.", "structure": {"cell": {"a": 7.193, "c": 9.598}, "sites": [["Cd", "1a", 0, 0, 0], ["Fe", "2d", "1/3", "2/3", 0.271], ["I", "6g", 0.0102, 0.3394, 0.8157], ["Cl", "2d", "1/3", "2/3", 0.4949]], "relaxed_in": "r²SCAN+U+rVV10 (U = 2.5 eV on Fe)", "starting_structure": "a calculated one from the Alexandria database"}, "values": {"electron_mass_mₑ": 5.0, "electron_masses_by_direction_mₑ": {"in the ab plane": 3.9, "along c": 11}, "electron_density_of_states_mass_mₑ": 4.6, "effective_density_of_conduction_states_at_300_K_per_cm3": 2.5e+20, "distance_to_the_next_conduction_band_of_its_spin_eV": 0.01, "hole_mass_mₑ": 2.9, "hole_masses_by_direction_mₑ": {"in the ab plane": 2.1, "along c": 18}, "hole_density_of_states_mass_mₑ": 3.9, "effective_density_of_valence_states_at_300_K_per_cm3": 1.9e+20, "distance_to_the_next_valence_band_of_its_spin_eV": 0.0}, "ground_state": {"method": "r²SCAN+U+rVV10", "program": "dft", "energy_above_hull_meV_per_atom": 158, "magnetic_order": "antiferromagnetic"}, "notes_on_the_results": {"notes": ["The magnetic cell is twice as large as the crystal's primitive cell. That folds the bands, so the next band can be the same one, brought from another wavevector.", "The remaining notes are on the crystal's structure and ground state.", "In its magnetic order, a distortion shifts atoms by up to 0.02 Å, which is averaged out in the structure that is given.", "The ground state's band edges weren't searched for again with spin–orbit coupling, so its gap with that may be too wide."], "on_the_method": {"known_error": "We have no test on magnets or on bands as narrow as its electrons', whose masses depend strongly on the functional and the U, and whose real carriers often hop as small polarons."}}, "run_times": {"this_property": ["r²SCAN+U+rVV10 single point with band energies, 5 runs (22 atoms, 72 k-points, spin-polarised): from 46 s (bands at 37 k-points) to 13 min (bands at 267 k-points) on 16 vCPUs, summing to 24 min.", "BoltzTraP2, band interpolation and Boltzmann transport (22 atoms, 32 bands, 542 irreducible k-points): 12 s on 4 vCPUs (AMD EPYC).", "Together these used 6.3 vCPU-hours."]}}